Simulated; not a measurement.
{"formula": "InSe3", "space_group": "P1", "property": "second-order optical susceptibility", "method": {"name": "r²SCAN perturbation theory to third order, for the electrons at low frequency with the ions held, on the structure from r²SCAN+rVV10", "program": "The DFT code, with our own scripts for the figures over directions", "known_error": "In our tests on CdTe, ZnGeP₂, GaAs and ZnO, whose gaps in r²SCAN are under 1.5 eV, the largest entries were 1.2, 1.2, 1.35 and 3.2 times those measured with infrared light (ZnO's by Zu et al., arXiv:2304.14532), and a smaller entry was far rougher."}, "notes": ["The response has local fields but no excitons, and keeps r²SCAN's own gap, which is about 0.9 eV on its k-mesh, though a mesh can miss the band edges.", "d is half of χ⁽²⁾, in Voigt's notation with x along a and y in the plane of a and b. Symmetry, and Kleinman's at low frequency, gives the entries that aren't listed, and all change sign in the inverted crystal.", "A powder's d is Kurtz and Perry's root mean square over orientations, which ignores phase matching. The largest d is a size, without its sign."], "caution": "The crystal's structure or ground state is in some doubt; see the notes after the results.", "values": {"powder_d_pm_per_V": 50.8, "largest_d_with_pump_and_harmonic_polarised_alike_pm_per_V": 95.2, "light_polarised_for_that_d": "at θ = 50° from z and φ = −100° from x", "d_pm_per_V": {"d11": -50.1, "d33": -42.0, "d32": -39.1, "d22": 32.4, "d31": 25.7, "d23": 22.8, "d12": 22.1, "d13": -20.6, "d14": -14.0, "d16": -2.93}, "refractive_indices_for_light_polarised": {"at θ = 83° from z and φ = −29° from x": 2.655, "at θ = 77° from z and φ = −121° from x": 2.785, "at θ = 15° from z and φ = 89° from x": 3.08}, "miller_ratio_pm_per_V": 0.142}, "structure": {"cell": {"a": 4.08, "b": 6.962, "c": 8.953, "alpha": 69.69, "beta": 78.94, "gamma": 77.81}, "sites": [["In", "1a", 0, 0, 0], ["In", "1a", 0.4384, 0.7102, 0.3878], ["Se", "1a", 0.03, 0.6368, 0.2178], ["Se", "1a", 0.0359, 0.0206, 0.7051], ["Se", "1a", 0.2864, 0.4695, 0.6763], ["Se", "1a", 0.3289, 0.1021, 0.3473], ["Se", "1a", 0.3964, 0.2156, 0.0603], ["Se", "1a", 0.8138, 0.7211, 0.724]], "relaxed_in": "r²SCAN+rVV10", "starting_structure": "a calculated one from the Alexandria database"}, "ground_state": {"method": "r²SCAN+rVV10", "program": "dft", "energy_above_hull_meV_per_atom": 63, "magnetic_order": "none"}, "notes_on_the_results": {"notes": ["Miller's ratio is the powder's d over the cube of the mean linear susceptibility. The run bounds its own numerical error at 0.33 pm/V in an entry of d.", "The remaining notes are on the crystal's structure and ground state.", "At its size, the gap in r²SCAN+rVV10 is typically 20 to 40% too narrow, by our tests, and can be under half the real one."]}, "run_times": {"this_property": ["r²SCAN DFPT Raman tensors and χ⁽²⁾ with their ground state (8 atoms, 72 k-points, 300-point k-mesh for the density and further k-points of its own for the field's response): 12 min on 16 vCPUs (AMD EPYC)."]}}